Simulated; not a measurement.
{"formula": "Pt2Te3", "space_group": "R-3m", "property": "Bader charges", "method": {"name": "r²SCAN+rVV10, with Bader's analysis of the density", "program": "our DFT code", "known_error": "In our tests on over 100 crystals, our DFT code's and VASP's mean charges of an element differed by 0.01 e in the median, and by about 0.3 e at most, in perchlorates, where our DFT code's match a calculation with all the electrons."}, "notes": ["Sites are numbered by element in the order of the structure's list, and are given only where an element's atoms differ by 0.05 e or more.", "A Bader charge is not an oxidation state: in a salt it's usually smaller, and in an alloy it also counts how the atoms share the space.", "Our own script averages the atoms' charges, and gives any maximum of the density on a bond between two like atoms of a non-metal or metalloid to those atoms.", "Electrons between the atoms, as in an electride, count as an atom's unless the density has a maximum there.", "The values leave out spin–orbit coupling."], "values": {"mean_charges_e": {"Pt": -0.41, "Te": 0.28}, "charges_of_unlike_sites_e": {"Pt1": -0.45, "Pt2": -0.37, "Te1": 0.24, "Te2": 0.23, "Te3": 0.35}, "mean_basin_volumes_Å3": {"Pt": 20.4, "Te": 26.4}}, "structure": {"cell": {"a": 4.012, "c": 51.646}, "sites": [["Pt", "6c", 0, 0, 0.0514], ["Pt", "6c", 0, 0, 0.1526], ["Te", "6c", 0, 0, 0.255], ["Te", "6c", 0, 0, 0.3585], ["Te", "6c", 0, 0, 0.4625]], "relaxed_in": "r²SCAN+rVV10", "starting_structure": "a calculated one from the Materials Project"}, "ground_state": {"method": "r²SCAN+rVV10", "program": "our DFT code", "energy_above_hull_meV_per_atom": 0, "magnetic_order": "none"}, "notes_on_the_results": {"notes": ["The remaining notes are on the crystal's structure and ground state.", "The crystal's relaxation began in space group C2/m with 10 atoms in the primitive cell, and ended within 0.03 Å of the higher symmetry of space group R-3m."]}, "run_times": {"this_property": ["Our DFT code, r²SCAN+rVV10 single point with Bader charges (10 atoms, 384 k-points): 14 s on 16 vCPUs (AMD EPYC)."]}}